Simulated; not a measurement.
{"formula": "In2WO4", "space_group": "P-3m1", "property": "spin–orbit splittings at the band edges", "method": {"name": "r²SCAN with spin–orbit coupling", "program": "dft", "known_error": "In our tests on 11 semiconductors with no atom heavier than tellurium, r²SCAN's split-off energies were typically 5% under the measured ones (in Carrier and Wei, arXiv:cond-mat/0403409), while its gaps are usually too narrow, and its spin splittings have had only one test against measurement (Sakano et al., arXiv:1205.3005)."}, "notes": ["The bands, and so the gap, were made self-consistent with spin–orbit coupling, with no atom moved.", "The crystal has an inversion, which with time reversal keeps every level twofold, so no band's spins are split.", "The remaining notes are on the crystal's structure and ground state.", "In our tests on oxides, the gap in r²SCAN with a U missed measured ones by 0.5 eV on average, and was about as often too wide as too narrow."], "caution": "The crystal's structure or ground state is in some doubt; see the notes after the results.", "values": {"r²SCAN_gap_without_the_coupling_eV": 2.27, "r²SCAN_gap_with_the_coupling_eV": 2.25, "valence_top_at": "Γ", "conduction_bottom_at": "L", "valence_spin_splitting_meV": 0, "valence_spin_splitting_coefficient_α_eV_Å": 0, "conduction_spin_splitting_meV": 0, "conduction_spin_splitting_coefficient_α_eV_Å": 0}, "structure": {"cell": {"a": 6.162, "c": 8.229}, "sites": [["In", "1a", 0, 0, 0], ["In", "1b", 0, 0, 0.5], ["In", "2d", "1/3", "2/3", 0.1839], ["W", "2d", "1/3", "2/3", 0.6731], ["O", "2d", "1/3", "2/3", 0.454], ["O", "6i", 0.1766, 0.8234, 0.7461]], "relaxed_in": "r²SCAN+U (U = 3 eV on W)", "starting_structure": "a guess, made by putting other elements into another crystal's structure, and relaxing or resizing it with learned potentials"}, "ground_state": {"method": "r²SCAN+U", "program": "dft", "energy_above_hull_meV_per_atom": 228, "magnetic_order": "none"}, "notes_on_the_results": {"notes": ["Without the coupling, neither edge is a threefold level that lies clear of the other bands, so no split-off energy is given.", "The remaining notes are on the crystal's structure and ground state.", "The lowest calculated mixture of competing phases rests on the fitted energy of W, with which that metal's compounds are usually off by 0.1 eV for each of its atoms, and seldom by over 0.3. Alloys and other metal-rich compounds of W are left out in r²SCAN+U, and one of them might lower the mixture."]}, "run_times": {"this_property": ["r²SCAN single point, 2 runs (14 atoms): 7 s (36 k-points) and 13 s (144 k-points) on 4 vCPUs (AMD EPYC).", "r²SCAN single point with band energies, 3 runs (14 atoms, 36 k-points): from 13 s (bands at 33 k-points) to 16 s (bands at 46 k-points) on 4 vCPUs (AMD EPYC), summing to 44 s.", "r²SCAN+SOC single point with band energies (14 atoms, 36 k-points, with a search for the band edges over many further k-points): 12 s on 16 vCPUs (AMD EPYC).", "Together these used 7.5 vCPU-minutes."]}}